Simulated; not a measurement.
{"formula": "Li2CeN2", "space_group": "P-3m1", "property": "Seebeck coefficient against doping and temperature", "of": {"carriers": "holes"}, "method": {"name": "Boltzmann equation at a constant relaxation time, on r²SCAN's bands with spin–orbit coupling", "program": "The DFT code and BoltzTraP2 26.3.1", "known_error": "In our only tests with gaps over 1 eV in r²SCAN, on three oxides and TiCoSb, whose gaps reach 2.2 eV, it fell short of all 14 measured coefficients, typically by a third."}, "notes": ["BoltzTraP2 interpolated the bands from 128 k-points that symmetry leaves distinct, and misses further points near the edges by about 1 meV.", "Each mass is that of one parabolic band with as many holes and the same conductivity or Seebeck coefficient. Those are of the holes alone, and count the undoped crystal's own among them.", "The values without an axis are for grains of all orientations side by side.", "While one sign of carrier conducts, the coefficient depends on how the relaxation time changes with energy, and not on its length. The second set of values has scattering in proportion to the density of states, which in doped crystals missed measurements by more, nearly always falling short, and sometimes had the wrong sign.", "Doping only moves the Fermi level in the static crystal's bands, which is crude at 10²¹ per cm³. Phonon drag and polarons are left out, and whether the crystal can be so doped or so heated isn't calculated.", "The remaining notes are on the crystal's structure and ground state.", "The gap in r²SCAN is typically 20 to 30% too narrow, by our tests."], "caution": "Some of these results are doubtful; see the notes after them.", "values": {"net_doping_per_cm3": [1e+18, 1e+19, 1e+20, 1e+21], "seebeck_coefficient_microvolt_per_K": {"300 K": [560, 363, 179, 82], "600 K": [691, 493, 303, 163], "900 K": [771, 584, 390, 217]}, "seebeck_coefficient_with_scattering_by_density_of_states_microvolt_per_K": {"300 K": [499, 303, 123, 0], "600 K": [595, 397, 204, 46], "900 K": [660, 467, 272, 98]}, "seebeck_coefficient_by_axis_microvolt_per_K": {"a": {"300 K": [558, 361, 177, 82], "600 K": [690, 492, 302, 164], "900 K": [771, 585, 390, 218]}, "c": {"300 K": [562, 365, 182, 83], "600 K": [693, 496, 305, 162], "900 K": [771, 583, 388, 214]}}, "conductivity_over_relaxation_time_1e18_per_ohm_m_s": {"300 K": [0.025, 0.25, 2.4, 18], "600 K": [0.02, 0.2, 2.0, 17], "900 K": [0.017, 0.16, 1.6, 14]}, "conductivity_over_relaxation_time_by_axis_1e18_per_ohm_m_s": {"a": {"300 K": [0.024, 0.24, 2.3, 17], "600 K": [0.02, 0.2, 1.9, 16], "900 K": [0.017, 0.16, 1.5, 14]}, "c": {"300 K": [0.026, 0.26, 2.5, 20], "600 K": [0.022, 0.22, 2.1, 18], "900 K": [0.019, 0.18, 1.7, 16]}}, "undoped_seebeck_coefficient_microvolt_per_K": {"900 K": 785}, "undoped_seebeck_coefficient_with_scattering_by_density_of_states_microvolt_per_K": {"900 K": 776}, "undoped_seebeck_coefficient_by_axis_microvolt_per_K": {"a": {"900 K": 775}, "c": {"900 K": 804}}, "undoped_conductivity_over_relaxation_time_1e18_per_ohm_m_s": {"900 K": 0.0043}, "undoped_conductivity_over_relaxation_time_by_axis_1e18_per_ohm_m_s": {"a": {"900 K": 0.0041}, "c": {"900 K": 0.0045}}, "undoped_carriers_of_each_sign_per_cm3": {"900 K": 2.4e+17}, "fermi_level_below_the_valence_band_top_eV": {"300 K": [-0.1, -0.04, 0.03, 0.17], "600 K": [-0.27, -0.15, -0.03, 0.13], "900 K": [-0.48, -0.31, -0.12, 0.08]}, "conductivity_mass_in_electron_masses": {"300 K": [1.1, 1.1, 1.2, 1.5], "600 K": [1.4, 1.4, 1.4, 1.7], "900 K": [1.7, 1.7, 1.8, 2.0]}, "seebeck_mass_in_electron_masses": {"300 K": [1.7, 1.7, 1.7, 2.9], "600 K": [2.3, 2.3, 2.4, 3.5], "900 K": [3.1, 3.1, 3.2, 3.7]}, "highest_power_factor_over_relaxation_time_1e10_W_per_m_K2_s": {"300 K": 13, "600 K": 45, "900 K": 68}, "doping_at_that_power_factor_per_cm3": {"300 K": 1e+21, "600 K": 1e+21, "900 K": 1e+21}, "seebeck_coefficient_at_that_power_factor_microvolt_per_K": {"300 K": 82, "600 K": 163, "900 K": 217}, "with_a_coefficient_of_at_least_100_microvolt_per_K": {"highest_power_factor_over_relaxation_time_1e10_W_per_m_K2_s": {"300 K": 8.4}, "doping_at_that_power_factor_per_cm3": {"300 K": 4e+20}, "seebeck_coefficient_at_that_power_factor_microvolt_per_K": {"300 K": 101}}, "gap_of_these_bands_eV": 1.4}, "structure": {"cell": {"a": 3.575, "c": 5.44}, "sites": [["Li", "2d", "1/3", "2/3", 0.396], ["Ce", "1a", 0, 0, 0], ["N", "2d", "1/3", "2/3", 0.7726]], "relaxed_in": "r²SCAN", "starting_structure": "a calculated one from the Materials Project"}, "ground_state": {"method": "r²SCAN", "program": "dft", "energy_above_hull_meV_per_atom": 0, "magnetic_order": "none"}, "notes_on_the_results": {"notes": ["The undoped crystal's own electrons and holes change the coefficient by 10 μV/K or more up to 10¹⁸ per cm³ at 900 K, and the second set's often at heavier doping and lower temperature too. Those values hang on the gap, and on giving electrons and holes the same relaxation time. r²SCAN usually makes a gap too narrow. HSE06 gives these bands a gap of 2.68 eV.", "The bands have a gap of 1.40 eV, against a gap of 1.44 eV without spin–orbit coupling. r²SCAN puts empty f bands too low and filled ones too high, so these results would be unreliable if the narrow f bands of Ce lay near a band edge, which this calculation doesn't tell.", "Within 0.3 eV of their top, the valence bands have maxima at K (2 valleys), at L (3 valleys, 0.21 eV lower) and at M (3 valleys, 0.23 eV lower). Valleys with a barrier of under 15 meV between them count as one.", "The undoped values hang on the gap, and the coefficient above all on the assumption that electrons and holes have the same relaxation time. At 300 and 600 K the gap is too wide for the sums to give them.", "The highest power factor is sought among the dopings of 10¹⁷ to 10²¹ per cm³ that give the coefficient the carriers' own sign, and leave the Fermi level within 0.5 eV of the gap. At 300, 600 and 900 K it is still rising at one of those limits. At 300 K its coefficient is under 100 μV/K in size, so the carriers' own conduction of heat would leave a poor thermoelectric."]}, "run_times": {"this_property": ["r²SCAN+SOC single point with band energies, 2 runs (5 atoms, 240 k-points): 12 s (bands at 82 k-points) and 12 s (bands at 86 k-points) on 4 vCPUs (AMD EPYC).", "BoltzTraP2, band interpolation and Boltzmann transport (5 atoms, 10 bands, 128 irreducible k-points): 10 s on 4 vCPUs (AMD EPYC).", "BoltzTraP2, band interpolation and search for valleys (5 atoms, 10 bands, 128 irreducible k-points): 3 s on 4 vCPUs (AMD EPYC).", "Together these used 2.5 vCPU-minutes."]}}